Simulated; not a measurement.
{"material": "Pmmn Cu₃Al(001) on Im-3m Cr(100)", "family": "joints between two conductors", "design": {"substrate": "Cr", "film": "Cu3Al", "fit": 1}, "method": "One abrupt interface between two stoichiometric slabs in vacuum, at 0 K, with the film strained to the substrate. Indices are on the axes of each space group's standard setting. Each crystal was relaxed beforehand in r²SCAN+rVV10 in VASP. The learned potential PET-MAD ranked its faces and endings, and with D3 chose the arrangement, and but for magnetic metals and some other magnets set the film's thinning and inner displacements and each slab's far face, which DFT holds as they are. r²SCAN+rVV10 in our DFT code (PAW, 480 eV, dipole correction) relaxed up to 6 Å on each side of the interface, and the same atoms of each slab alone, for up to three pairs of endings. The values are those of the pair with the highest work of separation less the cost of its two cuts, which is the potential's less what the bare slabs gain in DFT.", "check_against_measurements": {"summary": "The works were compared with published values for 30 pairs. The 6 pairs of solid elements, whose values rest on estimated surface energies, were 0.27 J/m² off (root mean square), but the 24 of a metal on a carbide, nitride or boride, mostly measured as liquid drops and then raised by 28% (the median by which the solid metals' calculated surface energies exceed their liquids' measured surface tensions), were 1.3 J/m² too high on average, and their differences hardly beat predicting none (1.15 against 1.26 J/m²). The work functions of 41 faces, nearly all of elements, were 0.31 eV off, and 0.11 eV too low on average. Works between other compounds, and the distance, are unchecked. About a fifth of the library was added after this comparison: most of its magnets, ordered alloys and semimetals, every crystal of over 24 atoms, and those with Pr, Nd or a noble gas.", "properties": {"work of separation": {"bar": "missed, with an error in a change of 1.18 J/m², against a bar of 0.45 and 1.44 for predicting no change", "least_change_taken_as_resolved": "1.45 J/m²"}, "contact potential": {"bar": "missed, with an error in a change of 0.41 eV, against a bar of 0.30 and 0.82 for predicting no change", "least_change_taken_as_resolved": "0.45 eV"}}}, "warnings": ["r²SCAN makes chromium's moments several times too large, and its real order is a spin-density wave, so these values needn't be real chromium's.", "Chromium's calculated lattice constant is 2.3% over the measured one, so the strains aren't real chromium's.", "Nothing tests how far the two crystals would react in time, or whether this interface could be grown. Other faces, endings or oxygen contents can give very different values."], "caution": "Some of these results are doubtful; see the notes after them.", "substrate": {"formula": "Cr", "space_group": "Im-3m", "lattice_lengths_A": [2.951, 2.951, 2.951], "face": "(100)", "cells_in_the_ending": 1, "outer_planes_before_relaxing": "Cr, Cr at 1.5 Å, Cr at 3.0 Å", "space_group_note": "The group is that without the spins. The cell was relaxed in a magnetic order of lower symmetry.", "bare_work_function_eV": 3.81}, "film": {"formula": "Cu3Al", "space_group": "Pmmn", "lattice_lengths_A": [4.175, 5.096, 4.498], "face": "(001)", "cells_in_the_ending": 1, "outer_planes_before_relaxing": "Cu₂, CuAl at 0.8 Å, CuAl at 2.3 Å", "on_the_relaxed_bare_face": "each element's outermost atom lies at a depth of 0.0 Å for Cu and 0.6 Å for Al", "note": "The lattice lengths are the unstrained crystal's, and the bare levels the strained film's.", "bare_work_function_eV": 4.73}, "fit": "3 cells of Cu₃Al(001) on 7 of Cr(100), with [1-10] along [012], in 60.9 Å² and 128 atoms; the film is strained by +0.2% and −4.7% in the plane and +2.3% along its normal", "values": {"work_of_separation_J_per_m2": 2.86, "shortest_distance_across_A": 2.4, "contact_potential_eV": 0.92}, "standard_errors": {"work_of_separation_J_per_m2": 0.01, "contact_potential_eV": 0.17, "shortest_distance_across_A": 0.01}, "definitions": {"work_of_separation_J_per_m2": "The energy to part the interface into two relaxed slabs, with the film still strained.", "shortest_distance_across_A": "The shortest distance between an atom of the substrate and one of the film.", "contact_potential_eV": "The film's work function less the substrate's, on the bare faces that join.", "standard_errors": "Rough allowances for tied endings, a field in a slab, charge in r²SCAN's bands or a semimetal's gap on the k-mesh. They aren't statistical, and leave out the method's own error."}, "search": ["the learned potential PET-MAD, with D3's dispersion, relaxed 32 placings of 2 pairs of endings, and has a work of separation of 3.92 J/m² for this one", "Cr ends, before relaxing and in one cell of its face, in Cr, Cr at 1.5 Å, Cr at 3.0 Å", "Cu₃Al ends, before relaxing and in one cell of its face, in Cu₂, CuAl at 0.8 Å, CuAl at 2.3 Å", "the potential has no spin, and was given V in place of Cr", "in the search, magnetic Cr kept its bulk's structure throughout"], "other_endings": ["in the same DFT with Cu₃Al ending in CuAl, Cu₂ at 0.8 Å, Cu₂ at 2.2 Å, which ranks 0.01 J/m² behind: contact potential +0.58 eV and work of separation 2.84 J/m², with a bare work function of 4.39 eV for Cu₃Al and Cu–Cr nearest across (its joined cell's furthest atom, of Cu, moved 1.02 Å)", "another pair of endings ties with the first, in this ranking or in the potential's alone, so its values could have come first"], "bonding": "shortest distance across 2.40 Å (Cu–Cr, the film's atom first); contacts within 1.17 times their covalent radii and 0.7 Å of both atoms' shortest: Cu–Cr 52.5 per nm² at 2.40–3.09 Å, Al–Cr 6.6 per nm² at 2.79–2.93 Å", "magnetism": ["bulk Cr is antiferromagnetic, with 2.7 µB on Cr, which came lowest from 3 collinear starts in VASP's r²SCAN before it was relaxed, by 293 meV for each magnetic atom; longer and non-collinear orders weren't tried, and the real crystal's may differ", "in our DFT code's spheres, which differ from VASP's, its magnetic atoms nearest the interface have 2.6 to 3.0 µB on Cr, against 3.3 µB on Cr at the bare face; inside the slab they have 2.5 µB on Cr", "Cr's cells are counted as magnetic ones, and its slab's moments needn't cancel", "with spins started as in the bulk, the joined cell has −2.1 µB, and its parts 0.0"], "moments_of_the_structures_atoms_bohr_magnetons": [-3.28, 2.66, -2.47, 2.51, -2.47, 2.51, -2.44, 2.84, -3.28, 2.66, -2.47, 2.51, -2.46, 2.47, -2.4, 2.67, -3.28, 2.66, -2.47, 2.52, -2.46, 2.53, -2.42, 2.83, -3.28, 2.66, -2.47, 2.52, -2.48, 2.52, -2.49, 2.95, -3.28, 2.66, -2.47, 2.5, -2.45, 2.47, -2.36, 2.76, -3.29, 2.66, -2.48, 2.51, -2.48, 2.48, -2.34, 2.6, -3.28, 2.66, -2.47, 2.51, -2.46, 2.49, -2.43, 2.86, -0.0, -0.0, -0.0, -0.0, -0.0, -0.0, -0.0, -0.0, -0.0, -0.0, -0.0, -0.0, -0.0, -0.0, 0.0, -0.0, -0.0, -0.0, -0.01, -0.01, -0.03, -0.0, 0.01, 0.08, -0.0, -0.0, -0.0, -0.0, -0.0, -0.0, -0.0, -0.0, -0.0, -0.0, -0.0, -0.0, -0.0, -0.0, -0.0, -0.0, -0.0, 0.0, -0.01, -0.0, -0.02, 0.0, 0.09, 0.07, -0.0, -0.0, -0.0, -0.0, -0.0, -0.0, -0.0, -0.0, -0.0, -0.0, -0.0, -0.0, -0.0, -0.0, -0.0, -0.0, -0.0, -0.0, -0.01, -0.01, -0.02, 0.07, 0.07, 0.05], "structure": {"cell_A": [[2.951, 5.902, 0.0], [-8.852, 2.951, 0.0], [0.0, 0.0, 38.4]], "symbols": "Cr Cr Cr Cr Cr Cr Cr Cr Cr Cr Cr Cr Cr Cr Cr Cr Cr Cr Cr Cr Cr Cr Cr Cr Cr Cr Cr Cr Cr Cr Cr Cr Cr Cr Cr Cr Cr Cr Cr Cr Cr Cr Cr Cr Cr Cr Cr Cr Cr Cr Cr Cr Cr Cr Cr Cr Cu Cu Cu Al Al Cu Cu Cu Cu Cu Cu Al Al Cu Cu Cu Cu Cu Cu Al Al Cu Cu Cu Cu Cu Cu Al Al Cu Cu Cu Cu Cu Cu Al Al Cu Cu Cu Cu Cu Cu Al Al Cu Cu Cu Cu Cu Cu Al Al Cu Cu Cu Cu Cu Cu Al Al Cu Cu Cu Cu Cu Cu Al Al Cu Cu Cu", "substrate_atoms": 56, "positions_from_the_learned_potential_A": [[-4.43, 4.43, 7.07], [-5.9, 2.95, 8.55], [-4.43, 4.43, 10.02], [-5.9, 2.95, 11.5], [-4.43, 4.43, 12.97], [-5.9, 2.95, 14.45], [-4.43, 4.43, 15.92], [-5.9, 2.95, 17.4], [-4.43, 7.38, 7.07], [-5.9, 5.9, 8.55], [-4.43, 7.38, 10.02], [-5.9, 5.9, 11.5], [-4.43, 7.38, 12.97], [-5.9, 5.9, 14.45], [-4.43, 7.38, 15.92], [-5.9, 5.9, 17.4], [-1.48, 4.43, 7.07], [-2.95, 2.95, 8.55], [-1.48, 4.43, 10.02], [-2.95, 2.95, 11.5], [-1.48, 4.43, 12.97], [-2.95, 2.95, 14.45], [-1.48, 4.43, 15.92], [-2.95, 2.95, 17.4], [-4.43, 1.48, 7.07], [-2.95, 5.9, 8.55], [-4.43, 1.48, 10.02], [-2.95, 5.9, 11.5], [-4.43, 1.48, 12.97], [-2.95, 5.9, 14.45], [-4.43, 1.48, 15.92], [-2.95, 5.9, 17.4], [-7.38, 4.43, 7.07], [0.0, 0.0, 8.55], [-7.38, 4.43, 10.02], [0.0, 0.0, 11.5], [-7.38, 4.43, 12.97], [0.0, 0.0, 14.45], [-7.38, 4.43, 15.92], [0.0, 0.0, 17.4], [1.48, 4.43, 7.07], [-0.0, 2.95, 8.55], [1.48, 4.43, 10.02], [-0.0, 2.95, 11.5], [1.48, 4.43, 12.97], [-0.0, 2.95, 14.45], [1.48, 4.43, 15.92], [-0.0, 2.95, 17.4], [-1.48, 1.48, 7.07], [-0.0, 5.9, 8.55], [-1.48, 1.48, 10.02], [-0.0, 5.9, 11.5], [-1.48, 1.48, 12.97], [-0.0, 5.9, 14.45], [-1.48, 1.48, 15.92], [-0.0, 5.9, 17.4], [1.11, 5.8, 31.33], [-2.34, 2.37, 31.33], [-5.53, 8.02, 30.64], [-0.12, 1.63, 30.71], [1.35, 4.58, 29.13], [-2.09, 1.13, 29.11], [0.13, 0.4, 28.35], [-0.36, 2.85, 28.35], [1.11, 5.81, 26.89], [-2.33, 2.36, 26.89], [-5.53, 8.02, 26.11], [-0.12, 1.63, 26.09], [1.36, 4.58, 24.65], [-2.09, 1.14, 24.63], [0.11, 0.42, 23.82], [-0.34, 2.88, 23.77], [1.14, 5.79, 22.3], [-2.29, 2.33, 22.45], [-5.47, 7.94, 21.75], [-0.12, 1.69, 21.4], [1.47, 3.79, 19.73], [0.33, 5.92, 19.94], [2.78, 5.85, 19.76], [-1.41, 1.69, 18.8], [-2.82, 4.81, 31.33], [-3.33, 7.29, 31.33], [-0.61, 4.08, 30.64], [-1.11, 6.54, 30.71], [-2.58, 3.59, 29.13], [-3.07, 6.05, 29.11], [-0.86, 5.32, 28.35], [-4.3, 1.87, 28.35], [-2.83, 4.83, 26.89], [-3.31, 7.28, 26.89], [-0.61, 4.09, 26.11], [-1.1, 6.55, 26.09], [-2.58, 3.6, 24.65], [-3.07, 6.05, 24.63], [-0.84, 5.3, 23.8], [-4.3, 1.87, 23.91], [-2.82, 4.79, 22.4], [-3.3, 7.23, 22.4], [-0.65, 4.12, 21.38], [-1.11, 6.62, 21.66], [-2.79, 3.12, 20.22], [-2.89, 5.82, 20.16], [-1.34, 4.42, 18.83], [-4.39, 1.53, 18.94], [-6.76, 3.83, 31.33], [1.59, 3.35, 31.33], [-4.55, 3.1, 30.64], [-5.04, 5.56, 30.71], [-6.51, 2.61, 29.13], [-7.0, 5.07, 29.11], [-4.79, 4.34, 28.35], [-5.28, 6.79, 28.35], [-6.76, 3.84, 26.89], [1.61, 3.35, 26.89], [-4.54, 3.1, 26.11], [-5.04, 5.56, 26.09], [-6.51, 2.61, 24.65], [-7.0, 5.07, 24.63], [-4.79, 4.36, 23.88], [-5.3, 6.77, 23.85], [-6.79, 3.87, 22.42], [1.59, 3.34, 22.3], [-4.56, 3.13, 21.81], [-5.08, 5.52, 21.35], [-6.28, 2.76, 20.23], [-7.37, 4.47, 18.83], [-4.6, 4.41, 18.99], [-4.54, 7.13, 18.89]], "relaxed_positions_A": [[-4.43, 4.43, 7.07], [-5.9, 2.95, 8.55], [-4.43, 4.43, 10.02], [-5.9, 2.95, 11.5], [-4.42, 4.42, 12.98], [-5.89, 2.93, 14.46], [-4.43, 4.4, 15.98], [-5.96, 2.87, 17.4], [-4.43, 7.38, 7.07], [-5.9, 5.9, 8.55], [-4.43, 7.38, 10.02], [-5.9, 5.9, 11.5], [-4.42, 7.37, 12.97], [-5.89, 5.88, 14.42], [-4.43, 7.33, 15.94], [-5.96, 5.85, 17.29], [-1.48, 4.43, 7.07], [-2.95, 2.95, 8.55], [-1.48, 4.43, 10.02], [-2.95, 2.95, 11.5], [-1.47, 4.43, 12.98], [-2.94, 2.95, 14.47], [-1.44, 4.45, 15.97], [-2.93, 2.99, 17.4], [-4.43, 1.48, 7.07], [-2.95, 5.9, 8.55], [-4.43, 1.48, 10.02], [-2.95, 5.9, 11.5], [-4.42, 1.47, 12.99], [-2.94, 5.89, 14.47], [-4.41, 1.47, 16.0], [-2.95, 5.87, 17.45], [-7.38, 4.43, 7.07], [0.0, 0.0, 8.55], [-7.38, 4.43, 10.02], [0.0, 0.0, 11.5], [-7.37, 4.42, 12.97], [0.01, -0.01, 14.42], [-7.37, 4.39, 15.91], [0.0, -0.07, 17.3], [1.48, 4.43, 7.07], [0.0, 2.95, 8.55], [1.48, 4.43, 10.02], [0.0, 2.95, 11.5], [1.48, 4.43, 12.95], [0.01, 2.95, 14.42], [1.5, 4.43, 15.86], [0.11, 3.02, 17.25], [-1.48, 1.48, 7.07], [0.0, 5.9, 8.55], [-1.48, 1.48, 10.02], [0.0, 5.9, 11.5], [-1.47, 1.48, 12.97], [0.01, 5.91, 14.45], [-1.44, 1.5, 15.94], [0.12, 5.95, 17.39], [1.09, 5.81, 31.39], [-2.37, 2.39, 31.39], [-5.56, 8.04, 30.7], [-0.15, 1.64, 30.77], [1.33, 4.59, 29.19], [-2.11, 1.15, 29.17], [0.1, 0.42, 28.42], [-0.39, 2.87, 28.42], [1.08, 5.83, 26.96], [-2.35, 2.38, 26.96], [-5.55, 8.04, 26.17], [-0.14, 1.64, 26.15], [1.33, 4.6, 24.72], [-2.11, 1.15, 24.7], [0.09, 0.44, 23.87], [-0.36, 2.89, 23.8], [1.11, 5.82, 22.38], [-2.31, 2.36, 22.48], [-5.5, 7.99, 21.79], [-0.14, 1.73, 21.34], [1.4, 3.82, 19.64], [0.41, 6.04, 19.98], [2.82, 5.82, 19.73], [-1.23, 1.77, 18.8], [-2.85, 4.83, 31.39], [-3.35, 7.3, 31.39], [-0.64, 4.1, 30.7], [-1.13, 6.56, 30.77], [-2.61, 3.61, 29.19], [-3.1, 6.07, 29.17], [-0.88, 5.34, 28.42], [-4.32, 1.88, 28.42], [-2.85, 4.84, 26.96], [-3.34, 7.3, 26.96], [-0.64, 4.1, 26.17], [-1.13, 6.56, 26.15], [-2.6, 3.61, 24.72], [-3.09, 6.07, 24.7], [-0.87, 5.32, 23.84], [-4.32, 1.9, 23.93], [-2.87, 4.81, 22.44], [-3.33, 7.25, 22.45], [-0.67, 4.17, 21.4], [-1.15, 6.65, 21.66], [-2.75, 3.08, 20.19], [-2.87, 5.74, 20.15], [-1.19, 4.43, 18.89], [-4.38, 1.54, 19.0], [-6.78, 3.85, 31.39], [1.57, 3.37, 31.39], [-4.57, 3.12, 30.7], [-5.07, 5.58, 30.77], [-6.54, 2.63, 29.19], [-7.03, 5.08, 29.17], [-4.82, 4.35, 28.42], [-5.31, 6.8, 28.42], [-6.79, 3.86, 26.96], [1.58, 3.36, 26.96], [-4.57, 3.12, 26.17], [-5.06, 5.58, 26.15], [-6.54, 2.63, 24.72], [-7.03, 5.09, 24.7], [-4.83, 4.37, 23.9], [-5.33, 6.78, 23.88], [-6.81, 3.9, 22.42], [1.55, 3.38, 22.31], [-4.59, 3.16, 21.76], [-5.13, 5.56, 21.31], [-6.35, 2.66, 20.2], [-7.4, 4.47, 18.86], [-4.67, 4.32, 19.06], [-4.72, 6.9, 19.08]], "largest_force_eV_per_A": 0.074}, "notes_on_the_results": {"warnings": ["The joined cell has rearranged, moving an atom of Cu in Cu₃Al by 1.5 Å, and another search could end elsewhere."]}, "run_times": ["structure search with the learned potential PET-MAD and D3 (128 atoms): 300 s on 16 vCPUs (AMD EPYC).", "r²SCAN+rVV10 relaxation of a slab in our DFT code, 5 runs (56 to 128 atoms): 114 to 2,218 s each on 16 vCPUs (AMD EPYC, Intel Xeon).", "r²SCAN+rVV10 single point of a slab in our DFT code, 2 runs (128 atoms): 420 to 847 s each on 60 vCPUs (Intel Xeon).", "r²SCAN+rVV10 single point of a slab in our DFT code, 3 runs (56 to 72 atoms): 104 to 192 s each on 16 vCPUs (AMD EPYC, Intel Xeon)."]}